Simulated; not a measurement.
{"material": "amorphous Ta₈₂Ba₁₂Ti₆ oxide", "family": "amorphous high-κ oxides", "design": {"base": "Ta", "second": "Ba", "second_percent": 12, "third": "Ti", "third_percent": 6, "fourth": null, "fourth_percent": 0, "nitrogen": 0}, "nominal_atomic_percent": {"Ba": 3.65, "O": 69.6, "Ta": 24.92, "Ti": 1.82}, "method": "The learned potential PET-MAD-S 1.6 cooled 6 melts of about 99 atoms (starting temperature 3900 to 4500 K) at 87 to 99 K/ps, with its pressure corrected to DFT's, to 45% of their starting temperature, and then to 300 K in a few ps. r²SCAN+rVV10 then relaxed each glass's atoms and volume at 0 K. Springs kept the hot anions from pairing. So fast a quench leaves more disorder than a real glass has, and the composition may really crystallise or unmix. VASP then calculated the cells in r²SCAN+rVV10 at one k-point, without spin. A cell counts as relaxed if no force is over 0.15 eV/Å. A learned potential proposes how the ions follow a strain or a field, and directions in which it slides are pinned. That can leave one cell's modulus a fifth too high. The moduli are Voigt's averages, an upper bound. Neighbours are counted within 1.32 times the cation's usual distance to its three nearest anions, and their means are over the cations. The mean bond length averages each kind of bond's median. The formation energy is from the elements' crystals and molecules, whose runs had their own cutoff and k-meshes, with no correction. The electrons' responses are plain r²SCAN's. The spectrum is of independent electrons on a finer mesh, with the empty bands raised by HSE06's shift. Tauc's line is fitted where α is 30,000 to 200,000 per cm, and no gap is given where it ends well below the cells' lowest transitions. The index is at 633 nm, from ε∞ in a finite field, with that spectrum's dispersion.", "check_against_measurements": {"summary": "Against measurements on dense films and bulk glasses of oxides and oxynitrides, this method's mean error, and its root-mean-square error in a change, were: density 1% low and 5% (45 cases); Young's modulus 18% low and 21% (29 cases); index 1% high and 3% (34 cases); dielectric constant κ 3% low and 37% (76 cases); Tauc gap 13% low and 23% (31 cases, and 1 with no value). Over amorphous materials of all sorts, they were 1% high and 2% for 50 bond lengths, and 1% high and 13% for 53 coordination numbers. No formation energy or thermal conductivity was compared.", "properties": {"density": {"bar": "met", "least_change_taken_as_resolved": "12%"}, "Young's modulus": {"bar": "missed, with an error in a change of 21% (23% among films), against a bar of 11% and 64% for predicting no change", "least_change_taken_as_resolved": "26%"}, "refractive index": {"bar": "missed, with an error in a change of 4.1% among films, against a bar of 3.5% and 19% for predicting no change", "least_change_taken_as_resolved": "7%"}, "dielectric constant κ": {"bar": "missed, with an error in a change of 37% (45% among films), against a bar of 15% and 90% for predicting no change", "least_change_taken_as_resolved": "57%"}, "Tauc gap": {"bar": "missed, with an error in a change of 23%, against a bar of 9% and 39% for predicting no change", "least_change_taken_as_resolved": "26%"}, "mean bond length": {"bar": "missed, with an error in a change of 2.7% among films, against a bar of 2% and 22% for predicting no change", "least_change_taken_as_resolved": "4%"}, "mean coordination number": {"bar": "missed, with an error in a change of 13% (15% among films), against a bar of 10% and 69% for predicting no change", "least_change_taken_as_resolved": "17%"}}}, "density_g_per_cm3": {"mean": 7.175, "standard_error": 0.064, "cells": 6}, "youngs_modulus_gpa": {"mean": 82.4, "standard_error": 1.768, "cells": 5}, "refractive_index": {"mean": 2.056, "standard_error": 0.012, "cells": 4}, "static_dielectric_constant": {"mean": 18.641, "standard_error": 0.552, "cells": 4}, "tauc_gap_ev": {"mean": 4.669, "standard_error": 0.046, "cells": 4}, "mean_coordination": {"mean": 5.978, "standard_error": 0.029, "cells": 6}, "mean_bond_length_angstrom": {"mean": 2.111, "standard_error": 0.009, "cells": 6}, "formation_energy_ev_per_atom": {"mean": -3.102, "standard_error": 0.004, "cells": 6}, "reuss_lower_bound_on_youngs_modulus_gpa": 70.562, "neighbours": {"Ba": {"O": {"number": 8.591, "median_distance_angstrom": 2.818}}, "O": {"Ba": {"number": 0.457, "median_distance_angstrom": 2.818}, "Ta": {"number": 2.019, "median_distance_angstrom": 1.963}, "Ti": {"number": 0.138, "median_distance_angstrom": 1.934}}, "Ta": {"O": {"number": 5.649, "median_distance_angstrom": 1.963}}, "Ti": {"O": {"number": 5.182, "median_distance_angstrom": 1.934}}}, "spectrum": {"note": "Near and below the gap it includes the defect states that so fast a quench leaves.", "photon_energy_ev": [3.7, 4.2, 4.7, 5.2, 5.7, 6.2, 6.7, 7.2, 7.7], "epsilon_2": [0.0, 0.0, 0.031, 0.724, 2.477, 4.218, 4.962, 5.154, 4.84]}, "notes_on_the_results": {"remarks": ["Cell 6 gave no elastic constants. They came out unstable, which this method's noise can cause.", "HSE06's highest filled and lowest empty levels at Γ, which may be a defect's, lie 4.74, 4.39, 4.84, 4.75 eV apart in the cells. It puts the six levels on each side of the gap 1.09 eV further apart, on average, than r²SCAN does.", "Tauc's line is fitted to the cells' mean r²SCAN spectrum of independent electrons, raised by that much, where α is 30,000 to 200,000 cm⁻¹. α first reaches 10,000 cm⁻¹ at 4.85 eV and 100,000 cm⁻¹ at 5.30 eV.", "The cells' own indices are 2.028, 2.051, 2.084, 2.060, and those cells' mean density is 7.129 g/cm³."]}, "run_times": ["melt and quench on the learned potential PET-MAD-S 1.6 (with VASP's single points, to correct its pressure), 6 runs (96 to 103 atoms): 9,312 to 13,290 s each on 4 vCPUs (AMD EPYC).", "r²SCAN+rVV10 relaxation in VASP, 6 runs (96 to 103 atoms): 699 to 1,979 s each on 16 vCPUs (AMD EPYC, Intel Xeon).", "r²SCAN response to a field in VASP, 4 runs (98 to 103 atoms): 1,443 to 3,608 s each on 16 vCPUs (AMD EPYC, Intel Xeon).", "r²SCAN+rVV10 force constants in VASP, 4 runs (98 to 103 atoms): 608 to 1,206 s each on 16 vCPUs (AMD EPYC, Intel Xeon).", "r²SCAN+rVV10 elastic constants in VASP, 5 runs (96 to 103 atoms): 1,390 to 2,085 s each on 16 vCPUs (AMD EPYC).", "HSE06 levels in VASP, 4 runs (98 to 103 atoms): 268 to 348 s each on 16 vCPUs (AMD EPYC, Intel Xeon).", "r²SCAN optical spectrum in VASP, 4 runs (98 to 103 atoms): 741 to 1,877 s each on 16 vCPUs (AMD EPYC).", "r²SCAN+rVV10 elastic constants in VASP, with no result: 984 s on 16 vCPUs (Intel Xeon)."]}